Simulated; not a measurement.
{"formula": "KCaBr3", "space_group": "Pnma", "property": "lattice thermal conductivity", "of": {"temperature_K": 600}, "method": {"name": "the phonons' Boltzmann equation with three-phonon, four-phonon and isotope scattering, and wave-like tunnelling between branches, on forces from r²SCAN+rVV10", "program": "The DFT code, phono3py 4.13 and FourPhonon 1.3, with our own scripts for the force constants", "known_error": "In our tests near 300 K, some in PBEsol, crystals that were too anharmonic for this method or had imaginary modes came out at 0.3 to 4 times the measured value."}, "notes": ["The crystal is taken as perfectly ordered, and any mixing of its elements on one kind of site, as in a solid solution, would usually lower the conductivity, and greatly if their masses differ widely.", "An element's sites are numbered in the order in which the structure lists them.", "Wavevectors q are in the reciprocal axes of the conventional cell.", "The remaining notes are on the crystal's structure and ground state.", "The gap of a halide in r²SCAN+rVV10 is typically 25 to 35% too narrow, by our tests."], "caution": "Some of these results are doubtful; see the notes after them.", "structure": {"cell": {"a": 8.004, "b": 10.889, "c": 7.442}, "sites": [["K", "4c", 0.086, 0.25, 0.4676], ["Ca", "4a", 0, 0, 0], ["Br", "4c", 0.4703, 0.25, 0.6145], ["Br", "8d", 0.1927, 0.5562, 0.6842]], "relaxed_in": "r²SCAN+rVV10", "starting_structure": "a calculated one from the Materials Cloud three-dimensional crystals database, as copied in the data set Massive Atomic Diversity"}, "values": {"conductivity_W_per_m_K": null}, "ground_state": {"method": "r²SCAN+rVV10", "program": "dft", "energy_above_hull_meV_per_atom": 9, "magnetic_order": "none"}, "notes_on_the_results": {"notes": ["The conductivity isn't settled, since in displacements as large as thermal motion's at 600 K the cubic forces are 39.1% of the harmonic ones, and we trust force constants of the lattice at rest only up to 30%. The fitted force constants give no imaginary phonon.", "Its phonons' widths are on average 18.9% of their frequencies, counting none as over 100%, where we trust this perturbation theory only up to 8%. Without four-phonon scattering, whose calculated rates are unsure once they are so high, the mean width would be 9.0%. The solution itself came to 0.41 W/(m K), as a mean over directions. That and the figures below may be far off, and count as no values. In our tests, crystals that were too anharmonic mostly came out at 0.4 to 0.9 times their measured conductivities, but CuI at 4 times. The force constants were fitted to the forces in 70 randomly displaced supercells, with Born charges found by perturbation theory with r²SCAN.", "By direction, the solution came to 0.44 W/(m K) along a, 0.42 along b and 0.36 along c.", "The heat capacity is 1.27 MJ/(m³ K). In displacements as large as classical thermal motion's, the cubic forces are 39% of the harmonic ones. The strongest bonds set that figure, which says little of a loosely held atom. Over all the modes, most of which carry little heat, the phonons' widths are on average 18.9% of their frequencies, and would be 9.0% without four-phonon scattering. Four-phonon collisions make 38% of the scattering of those that carry the heat.", "Half of the heat is carried by phonons below 39 cm⁻¹, and nine tenths below 139, in a spectrum that reaches 247 and whose widest gap runs from 157 to 192. Half is carried by free paths of over 1.0 nm, in modes that hold 2.7% of the heat capacity. Half is carried by phonons that are faster than 1.5 km/s, and half by those that live longer than 0.78 ps. These medians follow whichever modes still carry the heat, so more scattering can raise them.", "By frequency, in steps of 25 cm⁻¹ from zero, the shares of the heat are 37, 18, 6, 18, 8, 7, 0, 1 and 4%, with 2% above 225. By branch, counted from the lowest at each wavevector, the first 6 carry 16, 15, 14, 4, 1 and 1%, and the other 54 together 49%.", "These are the 8 modes with the largest shares of the heat on this mesh of 315 wavevectors, each with its number of equivalent wavevectors, its frequency, speed and lifetime, and their joint share: branch 3 at q = (1/7, 0, 0), ×2, 22 cm⁻¹, 3.5 km/s, 7.6 ps, 4.4%; branch 3 at q = (0, 0, 1/9), ×2, 14 cm⁻¹, 2.6 km/s, 9.2 ps, 2.3%; branch 1 at q = (1/7, 0, 1/9), ×4, 12 cm⁻¹, 1.6 km/s, 11 ps, 2.1%; branch 1 at q = (1/7, 0, 0), ×2, 11 cm⁻¹, 1.9 km/s, 12 ps, 1.9%; branch 3 at q = (0, 1/5, 0), ×2, 21 cm⁻¹, 3.2 km/s, 3.8 ps, 1.9%; branch 1 at q = (1/7, 1/5, 1/9), ×8, 15 cm⁻¹, 1.5 km/s, 6.0 ps, 1.8%; branch 3 at q = (1/7, 0, 1/9), ×4, 26 cm⁻¹, 3.0 km/s, 2.6 ps, 1.8%; branch 2 at q = (0, 1/5, 0), ×2, 12 cm⁻¹, 1.9 km/s, 10 ps, 1.7%. The modes nearest Γ also stand for the longer waves that the mesh misses, so their shares, and those of the lowest frequencies, depend on the mesh. The four-phonon rates are sampled at random, so the lifetime and share of a mode that is scattered mostly that way can be far off.", "It would be 30% higher without four-phonon scattering, the same with one isotope of each element, and the same by relaxation times. Tunnelling between modes gives 58% of it, or 0.24 W/(m K), which is left out of the shares of the heat above. Our own correction for the longest sound waves, which phono3py's mesh samples poorly, gives 5% of the conductivity. In grains of 100 nm, whose walls scatter every phonon, it is 0.40 W/(m K), or 98% as much. That includes 0.24 W/(m K) of tunnelling, which was calculated again with the walls' scattering added to the modes' widths. Of the heat in those grains, tunnelling aside, half is carried below 47 cm⁻¹ and nine tenths below 141, and the lowest three branches carry 42%. With tunnelling, the conductivity within such a grain is 0.42 W/(m K) along a, 0.41 along b and 0.35 along c. Tunnelling isn't calculated again for the mean values without four-phonon scattering and with one isotope of each element, but is held at 0.24 W/(m K).", "By the fitted force constants, the lowest optical mode at Γ is 27 cm⁻¹, with 80% of its kinetic energy on Br (76% on Br2) and 12% on K; and the lowest mode of the waves that double the cell, at q = (0, 1/2, 0), is 21 cm⁻¹, moving the atoms mostly along c, with 76% of its kinetic energy on Br (59% on Br2 and 17% on Br1), 13% on K and 11% on Ca. Under 40 cm⁻¹ the fit can be off by tens of cm⁻¹, and can hide a weak instability. A mode can be low because its atoms are heavy, so these shares needn't show which atom is held most loosely.", "At 600 K its phonons are strongly damped. Heat then also shifts their frequencies, which is left out, and can change the value by a third or more.", "A separate calculation of its harmonic spectrum, by frozen waves, found no imaginary mode at its own wavevectors.", "The remaining notes are on the crystal's structure and ground state.", "The crystal lies 9 meV per atom above another structure of this formula, one from the Materials Project in space group Cmcm."]}, "run_times": {"this_property": ["Drawing of randomly displaced supercells: 1 s on 4 vCPUs (AMD EPYC).", "r²SCAN+rVV10 single point, 74 runs: from 5 s (60 atoms, 2 k-points) to 37 s (100 atoms, 4 k-points) on 16 vCPUs (AMD EPYC), summing to 19 min.", "r²SCAN DFPT permittivity and Born charges with their ground state (20 atoms, 3×3×3 k-mesh, further k-points of its own for the field's response): 17 s on 16 vCPUs (AMD EPYC).", "phono3py and FourPhonon, phonon Boltzmann transport with three-phonon scattering and randomly sampled four-phonon processes, after a fit of force constants to given forces (20 atoms, 315 three-phonon q-points): 6.1 min on 16 vCPUs (AMD EPYC).", "Together these used 6.7 vCPU-hours."]}}